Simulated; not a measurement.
{"material": "amorphous SiO₂/largely crystalline HfO₂ with an oxide layer of Be, at 10.9×10¹⁴ cations/cm²", "family": "thinner and thicker dipole layers between amorphous silica and largely crystalline hafnia", "design": {"dopant": "Be", "codopant": null, "share": 50, "cations": 12}, "added_cations_1e14_per_cm2": {"Be": 10.88}, "method": "Learned potentials made this structure. NEP89 quenched the two films, and PET-MAD relaxed them, and then, with every mass set to 25 u, melted the middle of the stack at 5000 K, held it at 3200 K for 4.5 ps, cooled it to 1400 K in 9 ps and then to 100 K, and relaxed it. r²SCAN at 500 eV (PAW, Γ point, dipole correction) then relaxed it for up to 12 steps, towards 0.12 eV/Å. Atoms tagged 0 stayed where the potentials put them, and those tagged 2 moved as one body. The undoped stacks' and crystalline oxides' values were calculated beforehand in the DFT code, with the same PAW files. A threshold shift is the vacuum step of a blank, which is the same stack with a layer of HfO₂, less this stack's. The blank's layer has as many cations as this one. What HSE06 adds to the blank is taken from a blank with eight. No cell was tested for whether bonds still join the silica to the hafnia.", "check_against_measurements": "At this dose the method failed its check. With La, Al and Y, mean shifts from the blank were 0.37 V off, where predicting no shift gives 0.29, though the three came out in the measured order. From the stack with no layer, which wasn't the check's zero, they were 0.20 V off. The measured values were interpolated or scaled from other doses, and the other elements and quantities are unchecked at this one. No measured shift was compared for Be.", "limits": "There is no silicon channel, gate metal or fixed charge, and the layer was put at the interface by hand. The potentials have no explicit long-range electrostatics. PET-MAD's energies favour large dipoles more than r²SCAN's do, so it probably exaggerates differences between layers. The slab's free faces can set its gap. The melt's height is fixed by an assumed volume for each oxide, which the added thickness mostly repeats.", "note": "This is one small glass. Its step scatters from glass to glass by 0.6 to 1.2 V, depending on the layer, so only the mean of many is a prediction. A state's shares are as the DFT code divides it among the atoms, and another division would give other shares.", "zero_of_the_shifts": "The blank only adds HfO₂ to HfO₂, which should shift nothing, yet its vacuum step lies 0.41 ± 0.05 V from that of the stack with no layer, for an unknown cause. So the zero of these shifts is unsure by about that much, and those from the blank were mostly more negative than the measured ones. This layer's mean shift is negative from the blank and positive from the stack with no layer, so the calculation doesn't show which way it moves a threshold.", "threshold_shift_of_all_cells_V": {"mean": -0.054, "standard_error": 0.084, "cells": 128, "mean_from_the_stack_with_no_layer": 0.356}, "r2SCAN": {"vacuum_step_hafnia_less_silica_eV": 0.303, "slab_gap_eV": 3.86, "highest_filled_state_shares": {"Si": 0.0, "O": 0.95, "Hf": 0.05, "Be": 0.0}, "lowest_empty_state_shares": {"Si": 0.38, "O": 0.61, "Hf": 0.0, "Be": 0.01}, "threshold_shift_V": -2.023, "largest_force_left_eV_per_angstrom": 0.076, "dopants": {"Be": {"effective_coordination_number": 3.2, "oxygen_bond_angstrom": 1.58, "share_of_its_oxygens_on_Si": 0.53, "share_of_its_oxygens_on_Hf": 0.53}}, "Si_O_Si_bridges": 39, "oxygens_on_one_Si": 19, "O_O_bonds": 0}, "structure_from_the_learned_potentials": {"cell_angstrom": [10.5, 10.5, 29.0], "elements": "Si O O Si Si O O O O Si O O O Si O Si O Si O O O O Si O Si Si Si Si O O Si O O O Si Si Si Si O O O O Si O O O Si O O O O O O O O Si O O O O O O O O O Si O Si O Si O Si O O O Hf O O Hf O Hf Hf Hf O O Hf Hf O Hf O O O Hf O Hf O O O O O Hf Hf O O Hf O Hf O O O O O O Hf Hf O O Hf O O O O O Hf O Hf O O O Hf O Hf O O O Hf Hf O O Hf O O O O Be Be Be O O Be O Be Be O Be Be O O O O Be Be O O O Be O Be", "tags": "011110101110101011011100011100110011010010000101001111111101111000100001212211212121211222211211112122212211112111122122121122222212211212112121111111111111111111111111", "positions_angstrom": [[6.169, 8.598, 8.867], [1.033, 9.742, 11.353], [9.536, 3.097, 10.199], [9.892, 9.824, 11.268], [9.162, 4.661, 14.236], [3.147, 6.063, 7.108], [5.066, 5.084, 10.139], [7.966, 6.501, 6.364], [5.499, 7.941, 10.206], [5.355, 1.718, 14.641], [5.524, 3.323, 14.537], [3.481, 0.656, 8.527], [10.199, 5.81, 14.688], [1.668, 5.991, 7.798], [5.871, 8.91, 12.737], [1.436, 3.488, 6.499], [1.664, 8.962, 13.848], [1.628, 2.13, 13.047], [7.749, 8.847, 9.058], [2.163, 9.744, 16.148], [4.998, 0.923, 10.582], [1.845, 7.236, 11.918], [9.06, 3.06, 6.844], [9.16, 4.525, 7.489], [2.323, 1.757, 8.715], [10.059, 4.009, 11.439], [3.889, 4.03, 10.572], [1.586, 6.123, 10.761], [2.502, 4.258, 5.486], [5.231, 5.897, 5.708], [8.517, 7.629, 9.808], [8.971, 4.716, 12.519], [0.892, 1.212, 9.237], [1.892, 6.64, 9.278], [5.764, 6.295, 11.053], [2.554, 8.47, 15.184], [6.396, 6.218, 6.852], [2.013, 8.88, 12.273], [6.425, 4.864, 7.789], [9.197, 1.808, 7.878], [8.306, 7.463, 13.121], [5.918, 7.503, 7.707], [6.14, 3.351, 7.212], [2.119, 2.193, 7.163], [5.834, 2.175, 8.281], [3.087, 3.05, 9.527], [3.899, 4.96, 6.135], [3.568, 9.295, 12.138], [10.445, 3.09, 5.904], [4.702, 3.563, 6.463], [4.426, 6.88, 11.872], [2.579, 1.432, 11.869], [0.187, 5.365, 10.805], [0.61, 3.158, 12.261], [6.43, 5.697, 12.491], [4.197, 1.537, 11.863], [4.536, 3.134, 11.74], [9.315, 0.472, 10.26], [7.493, 2.953, 6.329], [2.735, 5.032, 11.273], [7.53, 6.575, 10.658], [9.635, 8.296, 10.714], [9.399, 3.16, 14.665], [9.209, 6.753, 8.696], [0.376, 6.528, 6.877], [5.028, 0.92, 8.946], [9.248, 9.933, 12.703], [9.854, 1.72, 9.36], [5.696, 10.062, 8.446], [9.309, 6.097, 7.247], [1.32, 4.409, 7.858], [1.716, 3.214, 16.81], [7.31, 10.101, 21.697], [7.423, 2.853, 17.393], [2.057, 2.366, 23.462], [5.561, 3.737, 21.987], [3.65, 5.376, 13.87], [0.464, 9.144, 17.996], [3.812, 6.321, 23.09], [2.218, 8.689, 19.887], [2.06, 3.736, 21.989], [5.462, 7.864, 16.511], [9.06, 8.987, 21.99], [6.969, 0.426, 19.145], [5.563, 5.176, 23.513], [7.421, 2.379, 19.301], [0.132, 7.431, 19.004], [7.309, 7.575, 21.505], [0.312, 6.322, 23.09], [0.308, 7.574, 21.505], [9.06, 7.617, 23.463], [5.529, 6.256, 19.262], [2.281, 9.849, 18.276], [5.562, 10.426, 23.512], [0.391, 0.079, 15.463], [6.857, 1.136, 14.702], [8.799, 8.887, 19.748], [10.275, 6.647, 17.047], [2.057, 7.616, 23.465], [5.861, 9.735, 17.159], [2.06, 8.986, 21.991], [7.312, 6.322, 23.089], [3.805, 7.574, 21.506], [5.532, 3.115, 19.75], [0.31, 1.073, 23.087], [0.31, 10.1, 21.699], [0.221, 2.31, 19.44], [7.797, 5.227, 14.928], [4.288, 0.523, 18.472], [7.408, 7.47, 17.342], [0.306, 2.324, 21.503], [2.03, 7.064, 15.603], [9.303, 1.04, 19.144], [8.742, 7.089, 15.79], [7.308, 7.257, 19.413], [9.06, 10.425, 23.513], [3.804, 2.324, 21.504], [5.646, 5.289, 14.55], [0.312, 4.851, 21.7], [2.061, 10.425, 23.514], [2.114, 3.62, 19.948], [5.558, 2.367, 23.458], [6.59, 7.504, 14.876], [3.81, 7.196, 19.433], [2.063, 5.174, 23.514], [3.811, 1.073, 23.088], [9.058, 2.367, 23.459], [3.811, 4.85, 21.699], [5.558, 7.617, 23.461], [9.061, 3.738, 21.987], [1.907, 6.192, 19.077], [7.311, 1.074, 23.086], [3.81, 10.1, 21.7], [5.548, 8.784, 19.804], [3.159, 3.167, 17.573], [5.56, 8.988, 21.989], [3.708, 2.33, 19.283], [7.306, 2.326, 21.502], [5.034, 5.912, 16.253], [8.166, 2.06, 15.798], [9.062, 5.176, 23.513], [1.892, 1.088, 19.272], [7.311, 4.853, 21.697], [1.171, 1.745, 16.444], [3.382, 6.02, 12.55], [6.858, 8.046, 13.482], [0.902, 6.033, 15.876], [0.752, 1.027, 13.791], [2.61, 2.956, 13.968], [4.889, 0.389, 16.991], [9.59, 8.738, 15.046], [1.63, 4.698, 18.942], [8.409, 10.302, 19.239], [9.227, 0.588, 16.318], [5.728, 10.028, 18.792], [7.943, 6.175, 12.272], [9.025, 6.343, 19.453], [0.68, 3.785, 18.0], [3.704, 8.228, 17.737], [9.065, 3.478, 19.913], [2.698, 4.34, 14.558], [4.641, 9.531, 13.474], [4.146, 8.692, 14.822], [4.469, 1.222, 15.849], [4.748, 0.9, 13.273], [9.154, 8.708, 13.559], [1.731, 4.504, 15.791], [4.819, 8.416, 11.665]]}, "structure_after_r2SCAN": {"cell_angstrom": [10.5, 10.5, 29.0], "elements": "Si O O Si Si O O O O Si O O O Si O Si O Si O O O O Si O Si Si Si Si O O Si O O O Si Si Si Si O O O O Si O O O Si O O O O O O O O Si O O O O O O O O O Si O Si O Si O Si O O O Hf O O Hf O Hf Hf Hf O O Hf Hf O Hf O O O Hf O Hf O O O O O Hf Hf O O Hf O Hf O O O O O O Hf Hf O O Hf O O O O O Hf O Hf O O O Hf O Hf O O O Hf Hf O O Hf O O O O Be Be Be O O Be O Be Be O Be Be O O O O Be Be O O O Be O Be", "tags": "011110101110101011011100011100110011010010000101001111111101111000100001212211212121211222211211112122212211112111122122121122222212211212112121111111111111111111111111", "positions_angstrom": [[6.169, 8.598, 8.867], [1.022, 9.742, 11.306], [9.521, 3.118, 10.149], [9.883, 9.82, 11.298], [9.125, 4.569, 14.19], [3.147, 6.063, 7.108], [5.034, 5.1, 10.074], [7.966, 6.501, 6.364], [5.491, 7.945, 10.201], [5.314, 1.61, 14.657], [5.557, 3.206, 14.56], [3.481, 0.656, 8.527], [10.195, 5.678, 14.631], [1.668, 5.991, 7.798], [5.818, 8.865, 12.759], [1.436, 3.488, 6.499], [1.591, 8.964, 13.822], [1.645, 2.155, 12.928], [7.749, 8.847, 9.058], [1.982, 9.583, 16.172], [5.028, 0.928, 10.574], [1.792, 7.242, 11.902], [9.06, 3.06, 6.844], [9.16, 4.525, 7.489], [2.323, 1.757, 8.715], [10.031, 4.027, 11.397], [3.879, 4.04, 10.542], [1.569, 6.122, 10.761], [2.502, 4.258, 5.486], [5.231, 5.897, 5.708], [8.504, 7.621, 9.811], [8.916, 4.683, 12.468], [0.892, 1.212, 9.237], [1.892, 6.64, 9.278], [5.736, 6.288, 11.02], [2.45, 8.382, 15.156], [6.396, 6.218, 6.852], [1.972, 8.873, 12.248], [6.425, 4.864, 7.789], [9.197, 1.808, 7.878], [8.222, 7.412, 13.083], [5.918, 7.503, 7.707], [6.14, 3.351, 7.212], [2.119, 2.193, 7.163], [5.834, 2.175, 8.281], [3.09, 3.074, 9.479], [3.899, 4.96, 6.135], [3.528, 9.274, 12.122], [10.445, 3.09, 5.904], [4.702, 3.563, 6.463], [4.384, 6.861, 11.83], [2.6, 1.48, 11.739], [0.154, 5.391, 10.774], [0.627, 3.21, 12.186], [6.383, 5.662, 12.446], [4.216, 1.563, 11.839], [4.569, 3.156, 11.694], [9.316, 0.495, 10.306], [7.493, 2.953, 6.329], [2.715, 5.021, 11.264], [7.503, 6.552, 10.614], [9.603, 8.303, 10.72], [9.303, 3.045, 14.563], [9.209, 6.753, 8.696], [0.376, 6.528, 6.877], [5.028, 0.92, 8.946], [9.295, 9.857, 12.767], [9.854, 1.72, 9.36], [5.696, 10.062, 8.446], [9.309, 6.097, 7.247], [1.32, 4.409, 7.858], [1.666, 3.074, 16.773], [7.175, 9.768, 21.704], [7.359, 2.6, 17.409], [1.921, 2.032, 23.469], [5.425, 3.404, 21.994], [3.664, 5.317, 13.859], [0.339, 8.818, 18.097], [3.677, 5.987, 23.097], [2.116, 8.38, 19.902], [1.925, 3.402, 21.996], [5.379, 7.699, 16.51], [8.924, 8.654, 21.996], [6.846, 0.126, 19.162], [5.428, 4.842, 23.52], [7.288, 2.079, 19.311], [0.059, 7.136, 19.103], [7.173, 7.242, 21.512], [0.177, 5.989, 23.097], [0.172, 7.241, 21.512], [8.925, 7.283, 23.47], [5.437, 5.977, 19.25], [2.134, 9.551, 18.298], [5.426, 10.092, 23.519], [0.382, 0.061, 15.25], [6.786, 0.948, 14.707], [8.676, 8.594, 19.788], [10.244, 6.408, 17.033], [1.922, 7.282, 23.472], [5.732, 9.566, 17.13], [1.924, 8.653, 21.998], [7.176, 5.988, 23.096], [3.67, 7.241, 21.513], [5.403, 2.816, 19.758], [0.175, 0.739, 23.094], [0.175, 9.766, 21.706], [0.076, 2.047, 19.436], [7.783, 5.146, 14.918], [4.154, 0.28, 18.463], [7.316, 7.31, 17.336], [0.171, 1.99, 21.51], [1.952, 6.946, 15.482], [9.191, 0.74, 19.136], [8.742, 6.946, 15.859], [7.211, 6.968, 19.408], [8.925, 10.092, 23.52], [3.668, 1.99, 21.51], [5.634, 5.196, 14.569], [0.176, 4.518, 21.707], [1.926, 10.091, 23.52], [1.949, 3.311, 19.956], [5.422, 2.033, 23.465], [6.432, 7.336, 14.83], [3.728, 6.924, 19.424], [1.928, 4.84, 23.521], [3.675, 0.739, 23.095], [8.922, 2.033, 23.466], [3.675, 4.517, 21.706], [5.422, 7.283, 23.468], [8.925, 3.404, 21.994], [1.822, 5.888, 19.094], [7.176, 0.74, 23.093], [3.674, 9.766, 21.706], [5.397, 8.504, 19.777], [3.068, 3.003, 17.61], [5.424, 8.654, 21.995], [3.57, 2.064, 19.29], [7.17, 1.993, 21.509], [4.989, 5.728, 16.273], [8.084, 1.957, 15.744], [8.926, 4.842, 23.52], [1.74, 0.825, 19.188], [7.176, 4.519, 21.704], [1.185, 1.658, 16.209], [3.411, 5.961, 12.551], [6.77, 7.933, 13.478], [0.867, 5.889, 15.844], [0.763, 1.013, 13.578], [2.622, 2.951, 13.872], [4.764, 0.228, 16.985], [9.534, 8.583, 15.057], [1.54, 4.401, 18.933], [8.288, 10.011, 19.276], [9.246, 0.534, 16.163], [5.589, 9.771, 18.784], [7.89, 6.13, 12.246], [8.914, 6.046, 19.4], [0.576, 3.529, 17.958], [3.598, 7.972, 17.716], [8.927, 3.183, 19.91], [2.697, 4.291, 14.555], [4.571, 9.456, 13.487], [4.034, 8.639, 14.807], [4.398, 1.106, 15.843], [4.694, 0.892, 13.249], [9.095, 8.597, 13.581], [1.73, 4.4, 15.798], [4.786, 8.396, 11.67]]}, "run_times": ["melt and quench of 2 cells with the learned potential PET-MAD, 64 runs (168 atoms): 2,757 to 4,748 s each on 4 vCPUs (AMD EPYC, Intel Xeon).", "r²SCAN relaxation, 128 runs (168 atoms): 110 to 756 s each on 16 vCPUs (AMD EPYC, Intel Xeon).", "HSE06 single point, 4 runs (168 atoms): 396 to 638 s each on 16 vCPUs (AMD EPYC, Intel Xeon)."]}